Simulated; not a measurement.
{"formula": "La5Rh2Ga5", "space_group": "C2/m", "property": "electric field gradients and quadrupole couplings", "method": {"name": "r²SCAN", "program": "dft", "known_error": "In our tests on 74 crystals, 83 quadrupole couplings of various elements lay typically 10% from the measured ones, and within 25% four times in five, though small ones can be far off."}, "notes": ["The gradients are for atoms at rest. Vzz is the tensor's principal value of largest size. A coupling is the size of eQVzz/h, for the isotope's tabulated quadrupole moment Q (Stone, IAEA, INDC(NDS)-0833, 2021). A site's number counts its element's sites in the structure's order.", "At La1, La2, La3 and Rh, a coarser mesh of k-points may change the gradient by up to a quarter, or by 0.04 × 10²¹ V/m² where it is small."], "structure": {"cell": {"a": 15.32, "b": 4.647, "c": 11.196, "beta": 131.65}, "sites": [["La", "2a", 0, 0, 0], ["La", "4i", 0.1274, 0, 0.4387], ["La", "4i", 0.1853, 0, 0.8332], ["Rh", "4i", 0.3307, 0, 0.726], ["Ga", "2d", 0, 0.5, 0.5], ["Ga", "4i", 0.2614, 0, 0.2929], ["Ga", "4i", 0.4636, 0, 0.1758]], "relaxed_in": "r²SCAN", "starting_structure": "a calculated one from the Alexandria database"}, "values": {"sites": {"La1": {"Vzz_1e21_V_per_m2": -4.6, "asymmetry": 0.65, "isotope": "139La", "quadrupole_coupling_size_MHz": 22.9, "highest_NQR_line_MHz": 4.69}, "La2": {"Vzz_1e21_V_per_m2": 22.2, "asymmetry": 0.15, "isotope": "139La", "quadrupole_coupling_size_MHz": 111, "highest_NQR_line_MHz": 23.7}, "La3": {"Vzz_1e21_V_per_m2": 12.9, "asymmetry": 0.49, "isotope": "139La", "quadrupole_coupling_size_MHz": 64.2, "highest_NQR_line_MHz": 13.4}, "Rh": {"Vzz_1e21_V_per_m2": 18.3, "asymmetry": 0.15}, "Ga1": {"Vzz_1e21_V_per_m2": 6.81, "asymmetry": 0.37, "Vzz_axis": "at 81° to its shortest bond (to Ga)", "isotope": "69Ga", "quadrupole_coupling_size_MHz": 28.2, "highest_NQR_line_MHz": 14.4}, "Ga2": {"Vzz_1e21_V_per_m2": -6.9, "asymmetry": 0.53, "Vzz_axis": "along b", "isotope": "69Ga", "quadrupole_coupling_size_MHz": 28.5, "highest_NQR_line_MHz": 14.9}, "Ga3": {"Vzz_1e21_V_per_m2": 9.95, "asymmetry": 0.53, "Vzz_axis": "at 78° to its shortest bond (to Rh)", "isotope": "69Ga", "quadrupole_coupling_size_MHz": 41.1, "highest_NQR_line_MHz": 21.5}}}, "ground_state": {"method": "r²SCAN", "program": "dft", "energy_above_hull_meV_per_atom": 104, "magnetic_order": "none"}, "notes_on_the_results": {"notes": ["By Löwdin's projections, Ga1's p orbital along the axis of Vzz holds 0.64 electrons, and the two across it 0.79 each on average; Ga2's p orbital along the axis of Vzz holds 0.78 electrons, and the two across it 0.70 each on average; Ga3's p orbital along the axis of Vzz holds 0.61 electrons, and the two across it 0.80 each on average. These counts move charge from anions to cations, so they compare only between sites with like neighbours, and to about 0.03 electron. In our tests an imbalance of under 0.2 electron followed the gradient poorly."]}, "run_times": {"this_property": ["r²SCAN single point with electric field gradients, 2 runs (12 atoms): 25 s (375 k-points) and 51 s (648 k-points) on 16 vCPUs (Intel Xeon).", "r²SCAN single point (12 atoms, 375 k-points): 44 s on 16 vCPUs (Intel Xeon).", "Together these used 32 vCPU-minutes."]}}